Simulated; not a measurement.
{"formula": "Y6C2O3N", "space_group": "C2/m", "property": "electric field gradients and quadrupole couplings", "method": {"name": "r²SCAN", "program": "dft", "known_error": "In our tests on 74 crystals, 83 quadrupole couplings of various elements lay typically 10% from the measured ones, and within 25% four times in five, though small ones can be far off."}, "notes": ["The gradients are for atoms at rest. Vzz is the tensor's principal value of largest size. A coupling is the size of eQVzz/h, for the isotope's tabulated quadrupole moment Q (Stone, IAEA, INDC(NDS)-0833, 2021). A site's number counts its element's sites in the structure's order."], "structure": {"cell": {"a": 6.037, "b": 10.46, "c": 6.013, "beta": 109.54}, "sites": [["Y", "4i", 0.2473, 0, 0.241], ["Y", "8j", 0.247, 0.3335, 0.2418], ["C", "4g", 0, 0.1668, 0], ["O", "2c", 0, 0, 0.5], ["O", "4h", 0, 0.3333, 0.5], ["N", "2b", 0, 0.5, 0]], "relaxed_in": "r²SCAN", "starting_structure": "a calculated one from the Alexandria database"}, "values": {"sites": {"Y1": {"Vzz_1e21_V_per_m2": 3.74, "asymmetry": 0.74}, "Y2": {"Vzz_1e21_V_per_m2": 3.77, "asymmetry": 0.7}, "C": {"Vzz_1e21_V_per_m2": 0.36, "asymmetry": 0.01}, "O1": {"Vzz_1e21_V_per_m2": -1.25, "asymmetry": 0.49, "isotope": "17O", "quadrupole_coupling_size_MHz": 0.774, "highest_NQR_line_MHz": 0.222}, "O2": {"Vzz_1e21_V_per_m2": -1.22, "asymmetry": 0.24, "isotope": "17O", "quadrupole_coupling_size_MHz": 0.755, "highest_NQR_line_MHz": 0.224}, "N": {"Vzz_1e21_V_per_m2": 0.98, "asymmetry": 0.02, "Vzz_axis": "at 55° to its shortest bond (to Y)", "isotope": "14N", "quadrupole_coupling_size_MHz": 0.486, "highest_NQR_line_MHz": 0.367}}}, "ground_state": {"method": "r²SCAN", "program": "dft", "energy_above_hull_meV_per_atom": 0, "magnetic_order": "none"}, "notes_on_the_results": {"notes": ["By Löwdin's projections, N's p orbital along the axis of Vzz holds 1.41 electrons, and the two across it 1.43 each on average. These counts move charge from anions to cations, so they compare only between sites with like neighbours, and to about 0.03 electron. In our tests an imbalance of under 0.2 electron followed the gradient poorly.", "At Y1, Y2, C, O1 and O2, a coarser mesh of k-points may change the gradient by up to a quarter, or by 0.04 × 10²¹ V/m² where it is small."]}, "run_times": {"this_property": ["r²SCAN single point with electric field gradients, 2 runs (12 atoms): 9 s (8×8×8 k-mesh) and 12 s (972 k-points) on 16 vCPUs (AMD EPYC).", "r²SCAN single point (12 atoms, 8×8×8 k-mesh): 10 s on 16 vCPUs (AMD EPYC).", "Together these used 8.3 vCPU-minutes."]}}